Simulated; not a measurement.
{"formula": "Pu2Ir5B4", "space_group": "Fmmm", "property": "relaxed structure and formation energy", "method": {"name": "r²SCAN", "program": "dft", "known_error": "On compounds of Pa to Cm in our tests, with or without rVV10, it missed over 50 measured formation enthalpies by 0.07 to 0.08 eV per atom and 147 volumes by 2.2% on average."}, "notes": ["A learned potential took the relaxation's first steps, and DFT finished it. No distortion of lower symmetry was looked for, except any that an order of spins or orbitals brings, so the crystal may be unstable against one.", "The values with spin–orbit coupling rest on a further run, with no atom moved and the spins started along c. All the others leave it out. With Pa to Cm we haven't tested the coupling's effect on the formation energy against measurement, and it can differ much between functionals and between programs.", "The hull is built from a list of measured and predicted phases of these elements, in the same method. Most of those were relaxed by a learned potential and then loosely by DFT, which in a few left the potential's cell as it was.", "In our tests the cohesive energies of 22 transition metals missed by 0.4 eV per atom on average, and a compound carries its elements' errors in proportion.", "In our tests the cohesive energies of Th to Cm missed by up to 1 eV per atom.", "The density takes Pu's mass number as 244.", "The states at the Fermi level are averaged over about 0.1 eV.", "A label such as Ir1 counts that element's sites, in the structure's order.", "Our list of phases has no other structure of this formula, so none was compared.", "A partly filled 5f shell has several states in r²SCAN, and a calculation can end in one that is up to 0.1 eV per atom above the lowest, with another gap and another ranking of the magnetic orders. In our tests, r²SCAN's volumes for metals with moments on plutonium ran from 6% too small to 10% too large.", "The moments on plutonium are the spins alone, without the orbital moment, which opposes the spin and is usually as large or larger. The real moments on plutonium, and their order, may be quite different, and in many such metals they vanish. With five 5f electrons plutonium's real moment is about 1 μB at most, and with six it is zero, so a larger spin here doesn't mean a larger real moment.", "Plutonium has no stable isotope, so this crystal is radioactive.", "DFT can miss strong correlation in the 5f bands of plutonium, so the real states at the Fermi level may be quite different.", "r²SCAN can give a metal moments that are too large, or that the real one lacks, and can choose the wrong order."], "structure": {"cell": {"a": 5.503, "b": 9.929, "c": 11.278}, "sites": [["Pu", "8i", 0, 0, 0.3613], ["Ir", "4a", 0, 0, 0], ["Ir", "8e", 0.25, 0.25, 0], ["Ir", "8f", 0.25, 0.25, 0.25], ["B", "16m", 0, 0.1582, 0.1319]], "relaxed_in": "r²SCAN", "before_relaxation": {"source": "a calculated one from the Open Quantum Materials Database", "space_group": "Fmmm", "cell": {"a": 5.52, "b": 9.984, "c": 11.31}, "sites": [["Pu", "8i", 0, 0, 0.3613], ["Ir", "4a", 0, 0, 0], ["Ir", "8e", 0.25, 0.25, 0], ["Ir", "8f", 0.25, 0.25, 0.25], ["B", "16m", 0, 0.1562, 0.1328]]}}, "values": {"formation_energy_eV_per_atom": -0.731, "energy_above_hull_meV_per_atom": 0, "cohesive_energy_eV_per_atom": 6.81, "band_gap_eV": 0.0, "states_at_fermi_level_per_eV_per_atom": 0.42, "unenhanced_sommerfeld_coefficient_mJ_per_K2_per_mol_of_atoms": 0.99, "density_g_per_cm3": 16.09, "volume_Å3_per_atom": 14.01, "magnetic_order": "ferromagnetic", "kind_of_order_is_decided_in_this_method": true, "net_moment_μB_per_formula_unit": 10.61, "formation_energy_with_spin_orbit_eV_per_atom": -0.717, "band_gap_with_spin_orbit_eV": 0.0, "states_at_fermi_level_with_spin_orbit_per_eV_per_atom": 0.4, "dimensions_of_bonding": 3, "is_polar": false, "nearest_neighbours_Å": {"Ir–B": 2.12, "Pu–B": 3.03}, "neighbours": {"Pu": "6 B (2 at 3.03 and 4 at 3.17 Å), 10 Ir (4 at 3.10, 2 at 3.17 and 4 at 3.24 Å) and 1 Pu at 3.13 Å [2 more B at 3.40 Å]", "Ir1": "4 B at 2.16 Å, 4 Ir at 2.84 Å and 4 Pu at 3.17 Å", "Ir2": "4 B at 2.22 Å, 6 Ir (2 at 2.75, 2 at 2.82 and 2 at 2.84 Å) and 4 Pu at 3.24 Å", "Ir3": "4 B at 2.12 Å, 4 Ir (2 at 2.75 and 2 at 2.82 Å) and 4 Pu at 3.10 Å", "B": "5 Ir (2 at 2.12, 1 at 2.16 and 2 at 2.22 Å) and 3 Pu (1 at 3.03 and 2 at 3.17 Å)"}, "lowest_mixture_of_other_formulas": [{"formula": "PuIr3B2", "space_group": "P6/mmm", "share_of_atoms": 0.545, "formation_energy_eV_per_atom": -0.674, "structure_is_from": "the Materials Project"}, {"formula": "PuIr2B2", "space_group": "Fddd", "share_of_atoms": 0.455, "formation_energy_eV_per_atom": -0.728, "structure_is_by_analogy": true}], "energy_above_that_mixture_meV_per_atom": -33}, "notes_on_the_results": {"notes": ["The formation energy is relative to distorted δ-Pu (not its usual form, antiferromagnetic in r²SCAN, unlike the real metal), fcc Ir and α-rhombohedral B.", "The relaxed crystal is itself among the listed phases, one from OQMD."]}, "run_times": {"relaxation_and_ground_state": ["The learned potential PET-OMat, first guess at the structure, which DFT may not use (11 atoms): 13 s on 4 vCPUs (AMD EPYC).", "r²SCAN single point, 4 runs (11 atoms, spin-polarised): from 29 s (60 k-points) to 84 s (240 k-points, light settings) on 4 vCPUs (Intel Xeon), summing to 4.1 min.", "r²SCAN single point, 12 runs (spin-polarised): from 19 s (22 atoms, 120 k-points, light settings) to 7.0 min (22 atoms, 128 k-points, light settings) on 16 vCPUs, summing to 16 min.", "r²SCAN single point (44 atoms, 192 k-points, spin-polarised): 23 min on 32 vCPUs (Intel Xeon).", "r²SCAN relaxation, 3 runs (spin-polarised, 7 steps): from 99 s (11 atoms, 256 k-points) to 19 min (44 atoms, 72 k-points) on 16 vCPUs (Intel Xeon), summing to 26 min.", "r²SCAN single point with band energies (11 atoms, 768 k-points, bands at 258 k-points, spin-polarised): 35 s on 16 vCPUs (AMD EPYC).", "r²SCAN single point with density of states (11 atoms, 162 k-points, 1,296-point k-mesh for the density of states, spin-polarised): 38 s on 16 vCPUs (Intel Xeon).", "r²SCAN+SOC single point with density of states (11 atoms, 162 k-points, 1,296-point k-mesh for the density of states): 12 min on 16 vCPUs (Intel Xeon).", "Together these used 27 vCPU-hours."]}}